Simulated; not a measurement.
{"formula": "Ce2ReN3", "space_group": "Immm", "property": "relaxed structure and formation energy", "method": {"name": "r²SCAN", "program": "dft", "known_error": "On compounds other than oxides and halides in our tests, it missed measured formation enthalpies by 0.06 eV per atom and volumes by 1.6% on average. Its competing phases and elements may have used any of our builds. Put on one zero, their energies agreed within 0.13 meV per atom in nine of ten, but about one magnetic run in fifty ended in another state."}, "notes": ["A learned potential took the relaxation's first steps, and DFT finished it. No distortion of lower symmetry was looked for, except any that an order of spins or orbitals brings, so the crystal may be unstable against one.", "The values with spin–orbit coupling rest on a further run, with no atom moved. All the others leave it out.", "The hull is built from a list of measured and predicted phases of these elements, in the same method. Most of those were relaxed by a learned potential and then loosely by DFT, which in a few left the potential's cell as it was.", "In our tests the cohesive energies of 22 transition metals missed by 0.4 eV per atom on average, and a compound carries its elements' errors in proportion.", "The states at the Fermi level are averaged over about 0.1 eV.", "A label such as N1 counts that element's sites, in the structure's order.", "The formation energy is relative to fcc Ce, hcp Re and N₂ molecules.", "Our list of phases has no other structure of this formula, so none was compared.", "r²SCAN leaves the 4f electron of trivalent Ce at the Fermi level, which can make an insulator a metal. A partly filled 4f shell has several states in r²SCAN, and a calculation can end in one that is up to 0.1 eV per atom above the lowest."], "structure": {"cell": {"a": 3.452, "b": 3.83, "c": 12.772}, "sites": [["Ce", "4i", 0, 0, 0.3498], ["Re", "2a", 0, 0, 0], ["N", "2d", 0.5, 0, 0.5], ["N", "4i", 0, 0, 0.1674]], "relaxed_in": "r²SCAN", "before_relaxation": {"source": "a calculated one, made by putting other elements into a structure from the Materials Project or the Crystallography Open Database and relaxing it with the learned potential PET-OMat", "space_group": "Immm", "cell": {"a": 3.454, "b": 3.874, "c": 12.775}, "sites": [["Ce", "4i", 0, 0, 0.3505], ["Re", "2a", 0, 0, 0], ["N", "2d", 0.5, 0, 0.5], ["N", "4i", 0, 0, 0.1666]]}}, "values": {"formation_energy_eV_per_atom": -1.328, "energy_above_hull_meV_per_atom": 0, "cohesive_energy_eV_per_atom": 6.3, "band_gap_eV": 0.0, "states_at_fermi_level_per_eV_per_atom": 0.56, "unenhanced_sommerfeld_coefficient_mJ_per_K2_per_mol_of_atoms": 1.32, "density_g_per_cm3": 10.0, "volume_Å3_per_atom": 14.07, "magnetic_order": "none", "formation_energy_with_spin_orbit_eV_per_atom": -1.327, "band_gap_with_spin_orbit_eV": 0.0, "states_at_fermi_level_with_spin_orbit_per_eV_per_atom": 0.59, "dimensions_of_bonding": 3, "is_polar": false, "nearest_neighbours_Å": {"Re–N": 1.92, "Ce–N": 2.33}, "neighbours": {"Ce": "7 N (1 at 2.33, 2 at 2.58 and 4 at 2.59 Å), 4 Re at 3.21 Å and 9 Ce at 3.45 to 3.84 Å", "Re": "4 N (2 at 1.92 and 2 at 2.14 Å) and 8 Ce at 3.21 Å", "N1": "2 Re at 1.92 Å (180° apart) and 4 Ce at 2.58 Å", "N2": "1 Re at 2.14 Å and 5 Ce (1 at 2.33 and 4 at 2.59 Å)"}, "shortest_distances_of_other_pairs_Å": {"Re–Re": 3.45}, "lowest_mixture_of_other_formulas": [{"formula": "Ce3ReN6", "space_group": "Cmc2_1", "share_of_atoms": 0.556, "formation_energy_eV_per_atom": -1.327, "structure_is_from": "Alexandria"}, {"formula": "CeN", "space_group": "Fm-3m", "share_of_atoms": 0.333, "formation_energy_eV_per_atom": -1.7, "structure_is_from": "the Materials Project"}, {"formula": "Re", "share_of_atoms": 0.111}], "energy_above_that_mixture_meV_per_atom": -24}, "notes_on_the_results": {"notes": ["Through its 7 N, Ce shares faces with 2 Ce, edges with 7 Ce and 4 Re, and corners with 6 Ce and 1 Re. Through its 4 N, Re shares edges with 8 Ce, and corners with 2 Ce and 2 Re (Re–N–Re 180°).", "The relaxed crystal is itself among the listed phases, one built by analogy with a form of Ce₂MnN₃.", "No lower state came from starting with parallel or opposed spins."]}, "run_times": {"relaxation_and_ground_state": ["r²SCAN single point, 11 runs: from 9 s (6 atoms, 144 k-points, spin-polarised) to 45 s (12 atoms, 196 k-points, spin-polarised, light settings) on 4 vCPUs (Intel Xeon), summing to 3.5 min.", "r²SCAN single point, 4 runs (12 atoms, spin-polarised, light settings): from 9 s to 23 s (both of those: 240 k-points) on 16 vCPUs, summing to 65 s.", "r²SCAN relaxation (6 atoms, 480 k-points, 6 steps): 33 s on 4 vCPUs (Intel Xeon).", "r²SCAN relaxation (6 atoms, 1,125 k-points, 5 steps): 13 s on 16 vCPUs (Intel Xeon).", "r²SCAN single point with band energies (6 atoms, 480 k-points, bands at 420 k-points): 10 s on 16 vCPUs (Intel Xeon).", "r²SCAN single point with density of states (6 atoms, 243 k-points, 1,944-point k-mesh for the density of states): 18 s on 4 vCPUs (Intel Xeon).", "r²SCAN+SOC single point with density of states (6 atoms, 243 k-points, 1,944-point k-mesh for the density of states): 26 s on 16 vCPUs (Intel Xeon).", "Together these used 48 vCPU-minutes."]}}